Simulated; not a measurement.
{"formula": "Ca3Pd5Zn6", "space_group": "Pmmn", "property": "relaxed structure and formation energy", "method": {"name": "r²SCAN", "program": "dft", "known_error": "On alloys and other crystals with few anions or none in our tests, it missed measured formation enthalpies by 0.05 eV per atom and volumes by 1.5% on average. Its competing phases and elements may have used any of our builds. Put on one zero, their energies agreed within 0.13 meV per atom in nine of ten, but about one magnetic run in fifty ended in another state."}, "notes": ["A learned potential took the relaxation's first steps, and DFT finished it. No distortion of lower symmetry was looked for, except any that an order of spins or orbitals brings, so the crystal may be unstable against one.", "The hull is built from a list of measured and predicted phases of these elements, in the same method. Most of those were relaxed by a learned potential and then loosely by DFT, which in a few left the potential's cell as it was.", "In our tests the cohesive energies of 22 transition metals missed by 0.4 eV per atom on average, and a compound carries its elements' errors in proportion.", "The states at the Fermi level are averaged over about 0.1 eV.", "A label such as Ca1 counts that element's sites, in the structure's order.", "The formation energy is relative to fcc Ca, fcc Pd (ferromagnetic in r²SCAN, unlike the real metal; the moments lower that metal by about 10 meV per Pd atom) and hcp Zn.", "Our list of phases has no other structure of this formula, so none was compared."], "values": {"formation_energy_eV_per_atom": -0.586, "energy_above_hull_meV_per_atom": 37, "cohesive_energy_eV_per_atom": 3.13, "band_gap_eV": 0.0, "states_at_fermi_level_per_eV_per_atom": 0.39, "unenhanced_sommerfeld_coefficient_mJ_per_K2_per_mol_of_atoms": 0.91, "density_g_per_cm3": 6.88, "volume_Å3_per_atom": 18.01, "magnetic_order": "none", "dimensions_of_bonding": 3, "is_polar": false, "nearest_neighbours_Å": {"Pd–Zn": 2.55, "Ca–Pd": 2.99}, "neighbours": {"Ca1": "6 Pd (2 at 2.99 and 4 at 3.20 Å) and 10 Zn at 3.19 to 3.51 Å", "Ca2": "6 Pd (2 at 3.01, 2 at 3.07 and 2 at 3.24 Å) and 8 Zn at 3.03 to 3.22 Å", "Pd1": "6 Zn (2 at 2.58, 2 at 2.70 and 2 at 3.07 Å), 2 Pd at 2.79 Å and 4 Ca at 3.24 Å [distorted cuboctahedron]", "Pd2": "5 Zn (4 at 2.58 and 1 at 2.61 Å), 2 Pd at 2.79 and 2.92 Å and 3 Ca (1 at 2.99 and 2 at 3.07 Å)", "Pd3": "5 Zn (2 at 2.55, 1 at 2.57 and 2 at 2.62 Å) and 4 Ca (2 at 3.01 and 2 at 3.20 Å)", "Zn1": "6 Pd (4 at 2.58 and 2 at 3.07 Å), 2 Zn at 2.68 Å and 4 Ca (2 at 3.03 and 2 at 3.51 Å)", "Zn2": "4 Pd (2 at 2.57 and 2 at 2.70 Å), 4 Zn at 2.83 Å and 4 Ca (2 at 3.17 and 2 at 3.44 Å)", "Zn3": "4 Pd (2 at 2.55, 1 at 2.58 and 1 at 2.62 Å), 2 Zn at 2.83 Å and 4 Ca (2 at 3.09, 1 at 3.19 and 1 at 3.22 Å)", "Zn4": "4 Pd (2 at 2.58, 1 at 2.61 and 1 at 2.62 Å), 1 Zn at 2.68 Å and 5 Ca (2 at 3.07, 1 at 3.20 and 2 at 3.43 Å) [2 more Zn at 3.21 Å]"}, "shortest_distances_of_other_pairs_Å": {"Ca–Ca": 3.92}, "lowest_mixture_of_other_formulas": [{"formula": "CaPd2Zn3", "space_group": "P6/mmm", "share_of_atoms": 0.771, "formation_energy_eV_per_atom": -0.596, "structure_is_by_analogy": true}, {"formula": "Ca2Pd2Zn", "space_group": "Immm", "share_of_atoms": 0.143, "formation_energy_eV_per_atom": -0.701, "structure_is_by_analogy": true}, {"formula": "Ca2Pd3Zn", "space_group": "R-3m", "share_of_atoms": 0.086, "formation_energy_eV_per_atom": -0.733, "structure_is_from": "Alexandria"}], "energy_above_that_mixture_meV_per_atom": 37}, "structure": {"origin_choice": 2, "cell": {"a": 4.25, "b": 12.66, "c": 9.374}, "sites": [["Ca", "2a", 0.25, 0.25, 0.2402], ["Ca", "4e", 0.25, 0.5591, 0.2518], ["Pd", "2a", 0.25, 0.25, 0.707], ["Pd", "4e", 0.25, 0.1347, 0.9612], ["Pd", "4e", 0.25, 0.5858, 0.6322], ["Zn", "2b", 0.25, 0.75, 0.0573], ["Zn", "2b", 0.25, 0.75, 0.4707], ["Zn", "4e", 0.25, 0.1031, 0.5169], ["Zn", "4e", 0.25, 0.5684, 0.9105]], "relaxed_in": "r²SCAN", "before_relaxation": {"source": "a calculated one from the Alexandria database", "space_group": "Pmmn", "origin_choice": 2, "cell": {"a": 4.311, "b": 12.663, "c": 9.519}, "sites": [["Ca", "2a", 0.25, 0.25, 0.2417], ["Ca", "4e", 0.25, 0.5575, 0.2517], ["Pd", "2a", 0.25, 0.25, 0.7115], ["Pd", "4e", 0.25, 0.1338, 0.9644], ["Pd", "4e", 0.25, 0.5889, 0.6332], ["Zn", "2b", 0.25, 0.75, 0.0626], ["Zn", "2b", 0.25, 0.75, 0.4632], ["Zn", "4e", 0.25, 0.1024, 0.5186], ["Zn", "4e", 0.25, 0.5699, 0.9079]]}}, "notes_on_the_results": {"notes": ["No lower state came from starting with parallel or opposed spins."]}, "run_times": {"relaxation_and_ground_state": ["The learned potential PET-MAD, first guess at the structure, which DFT may not use (28 atoms): 14 s on 4 vCPUs (AMD EPYC).", "r²SCAN single point (28 atoms, 20 k-points, spin-polarised): 51 s on 4 vCPUs (Intel Xeon).", "r²SCAN single point, 13 runs: from 7 s (28 atoms, 90 k-points, light settings) to 2.5 min (56 atoms, 36 k-points, spin-polarised, light settings) on 16 vCPUs, summing to 9.7 min.", "r²SCAN relaxation, 2 runs (28 atoms): 37 s (84 k-points, 4 steps) and 45 s (192 k-points, 3 steps) on 16 vCPUs (Intel Xeon).", "r²SCAN single point with band energies (28 atoms, 120 k-points, bands at 117 k-points): 1.8 min on 16 vCPUs (Intel Xeon).", "Together these used 3.5 vCPU-hours."]}}